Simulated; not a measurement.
{"formula": "Zr5Ni4Al", "space_group": "P4/m", "property": "electron–phonon coupling and superconductivity", "method": {"name": "Harmonic phonons and their coupling to the electrons by linear response in r²SCAN, without spin–orbit coupling, and then the isotropic Eliashberg equations, with an assumed μ* of 0.13, the conventional value (arXiv:cond-mat/9604124), which we take at the phonons' root mean square energy", "program": "dft", "known_error": "In our tests on 39 superconductors it gave 0.3 to 5.5 times the measured transition temperature, and typically 1.3 times, on 20 its λ was typically 1.5 times the value inferred from experiment, and a few metals that hardly superconduct, or don't, got transitions of up to 12 K."}, "notes": ["The mesh of phonons stands for a supercell 12 Å wide. The electrons' smearing of 0.4 eV, with which the phonons were calculated, can hide a weak charge-density wave. For the sums over the Fermi surface, the phonons and their coupling were interpolated onto a much denser mesh.", "In our test, V and two compounds of Ni got three to five times their measured transitions, and other crystals that are rich in V, Cr or Ni may too.", "Our own script gets the gap at 0 K, which is Δ and not 2Δ, from the isotropic transition by Mitrović's fit, the coherence length from that gap, and the penetration depth from λ and the plasma energy, as means over directions for a crystal without defects."], "caution": "Some of these results are doubtful; see the notes after them.", "structure": {"cell": {"a": 7.166, "c": 3.311}, "sites": [["Zr", "1a", 0, 0, 0], ["Zr", "4k", 0.1878, 0.3525, 0.5], ["Ni", "4j", 0.1224, 0.632, 0], ["Al", "1c", 0.5, 0.5, 0]], "relaxed_in": "r²SCAN", "starting_structure": "a calculated one from the Materials Project"}, "values": {"electron_phonon_coupling_lambda": 0.49, "lambda_by_the_element_that_moves": {"Zr": 0.28, "Ni": 0.19, "Al": 0.02}, "three_lowest_branches_share_of_lambda_percent": 32, "most_strongly_coupled_share_of_the_zone_that_gives_half_of_lambda_percent": 39, "superconducting_temperature_K": 0.77, "superconducting_temperature_at_other_mu_star_K": {"0.10": 1.4, "0.16": 0.37}, "superconducting_temperature_anisotropic_K": 0.87, "superconducting_temperature_by_mcmillans_formula_K": 0.92, "superconducting_temperature_by_allen_and_dynes_formula_K": 0.94, "superconducting_gap_meV": 0.12, "london_penetration_depth_nm": 89, "coherence_length_nm": 330, "sommerfeld_coefficient_with_phonon_enhancement_mJ_per_K2_per_mol_of_formula_units": 22, "states_of_both_spins_at_fermi_level_per_eV_per_atom": 0.62, "plasma_energy_eV": 2.7, "root_mean_square_fermi_speed_1e6_m_per_s": 0.28, "coupling_weighted_logarithmic_mean_phonon_energy_meV": 12, "coupling_weighted_root_mean_square_phonon_energy_meV": 16, "lambda_times_mean_square_phonon_energy_meV2": 120, "phonon_energy_below_which_half_of_lambda_lies_meV": 14, "highest_phonon_energy_meV": 37}, "ground_state": {"method": "r²SCAN", "program": "dft", "energy_above_hull_meV_per_atom": 15, "magnetic_order": "none"}, "notes_on_the_results": {"notes": ["The anisotropic transition temperature is from equations that let the gap vary over the Fermi surface, and follow the density of states away from the Fermi level. At a quarter of that temperature, the middle 90% of the states at the Fermi level have gaps of 0.089 to 0.157 meV, a spread of 53% of their mean. With a transition under 1 K, that spread is unsure, and isn't among the values.", "With an eighth of the points on the mesh for the Fermi surface, λ comes out within 1%, and the transition within 0.1 K. The full mesh's density of states is within 3% of the converged one. The phonons' own mesh wasn't refined. At q = (0.5, 0, 0) and q = (0.5, 0, 0.5) in the reciprocal axes of the cell that is given, where a distortion would double the primitive cell, the phonons are merely interpolated, so an instability there could be missed.", "The remaining notes are on the crystal's structure and ground state.", "Learned potentials relaxed some other structures of this formula and put them higher, and DFT didn't calculate them, so one may still be lower."]}, "run_times": {"this_property": ["r²SCAN single point, 2 runs (10 atoms): 6 s (72 k-points) and 16 s (500 k-points) on 4 vCPUs (AMD EPYC).", "r²SCAN relaxation (10 atoms, 216 k-points, 4 steps): 7 s on 16 vCPUs (AMD EPYC).", "r²SCAN DFPT electron–phonon coupling with its ground state, Boltzmann resistivity and Eliashberg equations (10 atoms, 216 k-points, 8-point q-mesh, 4,096-point fine k- and q-mesh): 44 min on 60 vCPUs (Intel Xeon).", "Together these used 44 vCPU-hours."]}}